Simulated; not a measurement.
{"formula": "V5Cr4Au", "space_group": "P4/mmm", "property": "magnetocrystalline anisotropy and orbital moments", "method": {"name": "r²SCAN with spin–orbit coupling, in the projected form, by second variation, summed by tetrahedra", "program": "dft", "known_error": "On 20 ferromagnetic metals in our tests, given their measured structures and orders, it had the measured easy direction for 16 and the anisotropy constant within a factor of two for 10, but another order can reverse its sign. r²SCAN has no unique form for spins that can tilt. On 60 random magnets with small cells, in the DFT code but with smearing, older PAW data and coarser k-meshes, the spin–orbit part in its multicollinear form, which we trust less, differed from the projected form's by a median of 21%, and had the other sign for 6. In the projected form, second variation came within 10% of self-consistent runs for 56 of the 58 of those that had both."}, "notes": ["In the calculated order, spins are opposed in all of the Cr2–V3 pairs at 2.50 Å and in all of the Cr1–V2 pairs at 2.57 Å. An element's sites are numbered as they come in the structure. The real crystal's pattern can be another.", "With so heavy an element, second variation can be a third off a self-consistent result.", "The anisotropy is for 0 K, and includes the dipolar energy. We haven't tested the orbital moments against measurements.", "The remaining notes are on the crystal's structure and ground state.", "r²SCAN puts the magnetic metals Cr, Fe and Co too low in energy beside many of their compounds, so one that has been made can seem unstable, most of all where that element is among its competing phases.", "r²SCAN can give a metal moments that are too large, or that the real one lacks, and can choose the wrong order."], "structure": {"cell": {"a": 2.995, "c": 14.965}, "sites": [["V", "1a", 0, 0, 0], ["V", "2g", 0, 0, 0.1941], ["V", "2g", 0, 0, 0.3821], ["Cr", "2h", 0.5, 0.5, 0.0974], ["Cr", "2h", 0.5, 0.5, 0.2928], ["Au", "1d", 0.5, 0.5, 0.5]], "relaxed_in": "r²SCAN", "starting_structure": "a calculated one from the Alexandria database"}, "values": {"anisotropy_constant_MJ_per_m3": -1.71, "anisotropy_energy_meV_per_magnetic_atom": -0.16, "easy_plane_at_right_angles_to": "c", "direction_is_clear_of_the_k_point_error": true, "orbital_moments_μB": {"spins along c": {"V1": -0.014, "V2": -0.016, "V3": -0.014, "Cr1": -0.009, "Cr2": -0.007, "Au": 0.006}, "spins along a": {"V1": -0.016, "V2": -0.015, "V3": -0.009, "Cr1": -0.008, "Cr2": -0.006, "Au": 0.01}}}, "ground_state": {"method": "r²SCAN", "program": "dft", "energy_above_hull_meV_per_atom": 67, "magnetic_order": "ferrimagnetic"}, "notes_on_the_results": {"notes": ["Spin–orbit coupling is added to the collinear state by second variation. In r²SCAN the spin moments within atomic spheres are V1 1.15, V2 1.13, V3 1.47, Cr1 −1.80, Cr2 −1.63, Au 0.10 μB. The magnetic atoms are taken to be those of V1, V2, V3, Cr1 and Cr2.", "The spins lie in the plane at right angles to c. Along c they cost 0.159 meV per magnetic atom more, so K = −1.71 MJ/m³, to within about 0.06 from the k-points and how they are summed.", "In meV per magnetic atom, the energy along a less that along c is made of −0.150 from spin–orbit coupling in second variation with smearing, −0.007 from removing the smearing and −0.003 from the dipolar fields between the atoms (without a sample's shape). Half the change in each element's spin–orbit energy is V +0.013, Cr −0.004, Au −0.149. That splits what two elements cause together equally between them, and would add up to the first part if second order were exact.", "Orbital moments are means over a site's atoms, projected on orthogonalised (Löwdin) atomic orbitals, in second variation, and positive where parallel to the atom's spin.", "The dipolar part is summed over the spin density of the run without spin–orbit coupling. It leaves out each atom's field on itself, taking an atom to be all the points that lie nearest to it.", "In its projected form, r²SCAN sees the spin density only along the direction that is being tested, so a tilt of the spins away from that direction has no exchange field.", "The finest k-mesh has 13,689 points. The directions' energies are summed on it by tetrahedra, which have no smearing but converge more slowly with the k-mesh. The density, the spin and orbital moments and the elements' shares have a Gaussian smearing of 0.1 eV. The PAW data and the cutoff, of 528 eV, are the defaults of the DFT code."]}, "run_times": {"this_property": ["r²SCAN single point (10 atoms, 507 k-points, spin-polarised): 62 s on 4 vCPUs (Intel Xeon).", "NumPy and SciPy, dipolar sum over the spin density: 10 s on 4 vCPUs (Intel Xeon).", "r²SCAN single point with force-theorem magnetic anisotropy, continued from the converged state, 2 runs (10 atoms, 507 k-points, spin-polarised): 11 min (4,056-point k-mesh for the non-self-consistent bands) and 24 min (13,689-point k-mesh for the non-self-consistent bands) on 4 vCPUs (Intel Xeon).", "Together these used 2.4 vCPU-hours."]}}